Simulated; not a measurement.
{"formula": "NiO2", "space_group": "P-3m1", "property": "orbital make-up of the electronic states", "method": {"name": "r²SCAN+U+rVV10 (U = 2.4 eV on Ni), with Löwdin's projections of the states", "program": "our DFT code", "known_error": "In our tests on eleven compounds of Cr to Ni, VASP's U, which acts on other orbitals than our DFT code's, gave the d states 1 to 9 points more of the valence edge, in one made the lowest empty state another band's, and moved the d states' centre up by up to 0.4 eV and the anion's p down by up to 0.6 in the five where those were compared, while another choice of orbitals often changes a share by 10 to 60% of itself."}, "notes": ["Our DFT code projects the states on free atoms' orbitals, made orthogonal by Löwdin's method, and our own script averages over energy, so counts and shares are approximate.", "A shell's centre is the mean energy of the middle 80% of its filled states, over all its element's atoms, and its marks are the means around their 10% and 90% points. Its count includes its share of the bonds, so a formally empty shell has one too.", "What a shell has below the lowest energy that is counted, as in the 2s bands of N, O and F, is left out, so its count can be short.", "Energies are from the valence-band top, and states are counted down to −12 eV. A shell may have gaps between its marks, so its centre is a mean and needn't be a level. Weight in a distant band can pull a mark far out, and the centre too.", "The U lowers the filled states of the shell that it acts on and raises the empty ones, so these figures depend on its size.", "The shares of the highest filled and the lowest empty state are means over any states that are degenerate with them. Those within 0.3 eV can differ, since a flatter band nearby can outweigh that state.", "The rest of the states lies in shells that aren't named, such as most elements' outer s, or in no orbital, as between the atoms. Most metals' empty p shells aren't projected on, so their neighbours' counts and shares take in part of that weight.", "The remaining notes are on the crystal's structure and ground state.", "In a compound of low-spin Fe, Co or Ni without moments, the gap in r²SCAN+U+rVV10 can be too wide as well as too narrow."], "structure": {"cell": {"a": 2.77, "c": 4.35}, "sites": [["Ni", "1a", 0, 0, 0], ["O", "2d", "1/3", "2/3", 0.2171]], "relaxed_in": "r²SCAN+U+rVV10 (U = 2.4 eV on Ni)", "starting_structure": "a guess, made by putting other elements into another crystal's structure, and relaxing or resizing it with learned potentials"}, "values": {"filled_shells": {"Ni 3d": {"electrons_per_atom": 7.9, "centre_eV": -3.6, "lower_mark_eV": -5.9, "upper_mark_eV": -1.3}, "O 2p": {"electrons_per_atom": 4.7, "centre_eV": -3.03, "lower_mark_eV": -5.9, "upper_mark_eV": -0.7}}, "shares_within_0.3_eV_of_the_valence_band_top_percent": {"O 2p": 83, "Ni 3d": 15, "the rest": 2}, "shares_within_0.3_eV_of_the_conduction_band_bottom_percent": {"Ni 3d": 54, "O 2p": 41, "the rest": 5}, "shares_of_the_highest_filled_state_percent": {"O 2p": 95, "Ni 3d": 5, "the rest": 1}, "shares_of_the_lowest_empty_state_percent": {"Ni 3d": 58, "O 2p": 35, "the rest": 6}}, "ground_state": {"method": "r²SCAN+U+rVV10", "program": "our DFT code", "energy_above_hull_meV_per_atom": 156, "magnetic_order": "none"}, "notes_on_the_results": {"notes": ["The remaining notes are on the crystal's structure and ground state.", "The crystal's relaxation began in space group C2/m with 3 atoms in the primitive cell, and ended within 0.03 Å of the higher symmetry of space group P-3m1."]}, "run_times": {"this_property": ["Our DFT code, r²SCAN+U+rVV10 single point with density of states (3 atoms, 726 k-points, 6,877-point k-mesh for the density of states): 9 s on 16 vCPUs (AMD EPYC)."]}}